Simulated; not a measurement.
{"formula": "Fe", "space_group": "Im-3m", "property": "plasma frequency and Fermi velocity", "method": {"name": "r²SCAN", "program": "The DFT code and BoltzTraP2 26.3.1", "known_error": "In our tests on 28 metals, its plasma frequencies missed the measured ones by 13% in the median and were mostly too high, most of all in the magnets Fe and FeSn, at 1.7 and 2.6 times the measured."}, "notes": ["BoltzTraP2 interpolated the bands from 511 irreducible k-points. The sums over the Fermi surface are at 300 K, without spin–orbit coupling. The plasma frequency is Drude's, unscreened. All electrons are taken to have one mean free path λ, which isn't calculated. Correlations that make electrons heavier are left out.", "These are the figures of the magnetic order that is given, and can change much with that order.", "The remaining notes are on the crystal's structure and ground state.", "r²SCAN can give a metal moments that are too large, or that the real one lacks, and can choose the wrong order."], "structure": {"cell": {"a": 2.866}, "sites": [["Fe", "2a", 0, 0, 0]], "relaxed_in": "r²SCAN", "starting_structure": "a measured one from the Crystallography Open Database"}, "values": {"plasma_frequency_eV": 7.01, "rms_fermi_velocity_1e5_m_per_s": 5.52, "resistivity_times_mean_free_path_1e-16_ohm_m2": 6.55, "spin_polarisation_of_current_percent": 30}, "measured": ["The measured plasma energy is 4.09 eV, by Drude fit to optical constants (Ordal et al., Applied Optics, 1985).", "Measured: plasma energy 3.94 eV (from infrared Drude fit, optical).", "Measured: plasma energy 4.1 eV."], "ground_state": {"method": "r²SCAN", "program": "dft", "energy_above_hull_meV_per_atom": 0, "magnetic_order": "ferromagnetic"}, "notes_on_the_results": {"notes": ["The mean plasma frequency is 5.64 eV for the majority spin and 4.16 eV for the minority spin, which add in squares. In these sums the two spins have 0.13 and 0.60 states per eV and atom, with root-mean-square velocities of 10.7 and 3.60 × 10⁵ m/s. With one relaxation time, the current's spin polarisation is 30%, in favour of the majority spin."]}, "run_times": {"this_property": ["r²SCAN single point with band energies, 3 runs (1 atom, 16,384 k-points, spin-polarised): from 6 s (bands at 320 k-points) to 17 s (bands at 220 k-points) on 4 vCPUs (AMD EPYC), summing to 37 s.", "BoltzTraP2, band interpolation and Boltzmann transport, 2 runs (1 atom, 4 bands): 9 s (220 irreducible k-points) and 12 s (511 irreducible k-points) on 4 vCPUs (Intel Xeon).", "Together these used 3.9 vCPU-minutes."]}}